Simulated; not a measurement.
{"formula": "Sr3GaN3", "space_group": "P6_3/m", "property": "point defect", "of": {"defect": "N vacancy"}, "method": {"name": "r²SCAN supercell at one k-point, searched from several starting structures in PBEsol, corrected for its size, and set against HSE06's band edges", "program": "VASP 6.6.1, with our DFT code for the band edges and the permittivity, and pydefect 0.10.1 for the correction", "known_error": "Seven anion vacancies' levels were 0.6 eV from measured ones on average; formation energies were 0.5 eV off for Schottky and Frenkel pairs, nearly all in halides, and a like calculation of neutral oxygen vacancies was 0.8 eV off."}, "notes": ["Charges from +3 to +1 were calculated, in a supercell of 84 atoms whose images lie 10.8 Å apart. There, at one mean-value k-point, away from Γ, VASP relaxed five defect structures with PBEsol, and then, with r²SCAN, the best at each charge that the defect held. A relaxation stops, often at its first step in the second functional, once it is predicted to gain under 4 meV more in the first or 8 meV in the second, and that gain is counted. One that runs out of steps may have up to 50 meV left. The size correction (after Kumagai and Oba) uses a static permittivity of 13.7 to 14.3 by axis."], "caution": "Some of these results are doubtful; see the notes after them.", "structure": {"cell": {"a": 7.57, "c": 5.408}, "sites": [["Sr", "6h", 0.358, 0.0719, 0.25], ["Ga", "2c", "1/3", "2/3", 0.25], ["N", "6h", 0.0956, 0.693, 0.25]], "relaxed_in": "r²SCAN", "starting_structure": "a measured one from the Crystallography Open Database"}, "values": {"host_band_gap_eV": 1.42, "stable_charges": [2, 1, 0], "further_charges_may_be_stable": true, "transition_levels": [{"charges": "+2/+1", "above_valence_band_eV": 0.53, "below_conduction_band_eV": 0.89}, {"charges": "+1/0", "above_valence_band_eV": 1.41, "below_conduction_band_eV": 0.02, "kind": "shallow donor"}], "formation_energy_with_fermi_level_at_valence_band_top_eV": {"+3": -1.75, "+2": -1.75, "+1": -1.22, "0": 0.18}, "formation_energy_with_fermi_level_in_mid_gap_eV": -0.51, "growth_for_these_energies": {"favours_the_defect": "most", "chemical_potentials_from_elements_at_0_K_eV": {"N": -1.24}, "in_equilibrium_with": ["solid SrGa₂ from the Materials Project", "solid Sr₂N from the Materials Project"]}, "opposite_growth": {"chemical_potentials_from_elements_at_0_K_eV": {"N": -1.03}, "in_equilibrium_with": ["N₂ gas at 1000 K and 1 bar"], "adds_to_formation_energy_eV": 0.21}, "unpaired_electrons": {"+2": 1, "+1": 0}, "capture_of_a_carrier": {"charge_before": 2, "captures": "electron", "zero_phonon_line_eV": 0.89, "relaxation_energy_eV": 0.4, "mean_phonon_energy_meV": 39, "huang_rhys_factor": 10.3, "classical_barrier_to_nonradiative_capture_eV": 0.15, "emission_peak_if_radiative_eV": 0.49, "emission_width_at_300_K_eV": 0.37}}, "ground_state": {"method": "r²SCAN", "program": "our DFT code", "energy_above_hull_meV_per_atom": 0, "magnetic_order": "none"}, "notes_on_the_results": {"notes": ["Aligned by the mean electrostatic potential, HSE06's valence-band top lies 0.47 eV below r²SCAN's, and its conduction-band bottom 0.06 eV above r²SCAN's, whose gap is 0.89 eV with the supercell's settings. Unless it is said below, a deep level stays put while those edges move, so its depth changes by that edge's shift.", "The level (+1/0) is shallow: no supercell had that charge, and a hydrogen-like model with a calculated band mass of 0.24 free-electron masses binds it by roughly 0.017 eV.", "At a charge of +2, with one unpaired electron and 65% of the atoms' spin on two N and one Ga, its nearest Ga (at first 1.91 Å away) moves about 0.15 Å outwards. At a charge of +1, its nearest Ga (at first 1.91 Å away) moves about 0.05 Å inwards.", "At a charge of +2 the defect can capture an electron from the conduction-band bottom, which frees 0.89 eV. The atoms then move, by 2.2 amu^½ Å in mass-weighted distance, and give 0.40 eV to phonons, so the emission peaks at 0.49 eV. Of that relaxation, 0.17 eV is the correction for the cell's size, mostly for the ions' polarisation beyond it. The motion and its forces are only those within the cell. By the forces that set off that motion, the phonons' mean energy is 39 meV, and so the Huang–Rhys factor is 10. That makes the band 0.30 eV wide at half its height in the cold, and 0.37 eV at 300 K. The two states' parabolas cross 0.15 eV up, which is the classical barrier to capture without light. Any error in HSE06's gap passes into these energies. Stiff modes rule the phonons' mean energy, so the Huang–Rhys factor is a lower bound. In our tests in GaN, this method's emission peaks were 0.15 to 0.9 eV too low.", "No run was made at a charge of 0, so a deeper state there isn't ruled out. No run was made at a negative charge, since the search stops where PBEsol shows no level of the defect's own for more electrons, so such a state isn't ruled out. No search was made for a distortion that traps its electron on the host's atoms, and one so light is taken to stay free.", "N₂ is taken as no richer than at 1000 K and 1 bar, and all else is at 0 K. With the Fermi level less than 1.22 eV above the valence-band top its energy is below zero, so it would form until it had pushed the Fermi level back.", "The remaining notes are on the crystal's structure and ground state.", "At its size, the gap in r²SCAN is typically 20 to 40% too narrow, by our tests, and can be under half the real one."]}, "run_times": {"this_property": ["Our DFT code, r²SCAN single point (14 atoms, 45 k-points): 5 s on 4 vCPUs (Intel Xeon 6975P-C).", "Our DFT code, HSE06 single point with band energies (14 atoms, 80 k-points, bands at 1 k-point): 49 s on 16 vCPUs (AMD EPYC).", "Our DFT code, r²SCAN single point with band energies (14 atoms, 96 k-points, bands at 4 k-points): 10 s on 4 vCPUs (AMD EPYC).", "Our DFT code, r²SCAN DFPT Γ-point phonons, permittivity and Born charges with their ground state (14 atoms, 96 k-points, further k-points of its own for the field's response): 2.0 min on 4 vCPUs (AMD EPYC 9R45).", "pydefect, finite-size charge corrections, 10 runs: 2 to 4 s each on 4 vCPUs (AMD EPYC), summing to 31 s.", "Its runs, timed or not, include those on the perfect crystal, and any on an element, but not those behind its hull of competing phases."]}}